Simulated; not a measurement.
{"formula": "Co2P", "space_group": "Pnma", "property": "surface energy and work function", "of": {"face": "(1 0 0)", "termination": "Co, with Co at 0.60 Å, P at 1.18 Å, P at 1.29 Å, Co at 1.87 Å, Co at 2.44 Å and Co at 2.90 Å beneath it as cut"}, "method": {"name": "r²SCAN on a slab", "program": "dft", "known_error": "In our r²SCAN tests on four faces of Fe and Ni, work functions were 0.25 to 1.0 eV too low, and Fe's mean surface energy matched measurement; other magnets' are untested."}, "notes": ["The slab was started in the crystal's magnetic order, and no other was tried at the face.", "The surface stress is rough: in our test on one face of a metal, it went from 0.8 to 1.9 N/m with the mesh and the thickness.", "The moments are sizes, for each element's outermost atoms, however deep those lie. Each is within a sphere whose radius is about 0.4 of its atom's shortest bond, so a change in that bond at the face changes the value by that alone.", "The cut breaks 45.0 Co–Co (2.50 to 2.80 Å) and 27.0 Co–P (2.21 to 2.44 Å) bonds per nm², for the two new faces together.", "The slab is bare and stoichiometric. A learned potential (PET-OMat) chose its cut and starting positions, from which r²SCAN relaxed it. A reconstruction may have been missed, and no other thickness was tried.", "The remaining notes are on the crystal's structure and ground state.", "A real form can lie above another if it is made at high pressure or temperature. DFT can also misrank two forms, as r²SCAN puts rutile above anatase, and hcp Co above bcc.", "r²SCAN puts the magnetic metals Cr, Fe and Co too low in energy beside many of their compounds, so one that has been made can seem unstable, most of all where that element is among its competing phases.", "r²SCAN can give a metal moments that are too large, or that the real one lacks, and can choose the wrong order."], "caution": "The crystal's structure or ground state is in some doubt; see the notes after the results.", "values": {"surface_energy_J_per_m2": 2.01, "work_function_eV": 4.46, "tensile_surface_stress_averaged_over_directions_N_per_m": -0.3, "outer_atoms_move_out_from_slab_middle_A": {"Co": -0.33}, "moment_within_spheres_of_topmost_atoms_μB": {"Co": 1.37}, "their_moment_within_spheres_in_the_crystal_μB": {"Co": 1.22}}, "structure": {"cell": {"a": 5.737, "b": 3.455, "c": 6.435}, "sites": [["Co", "4c", 0.0374, 0.25, 0.1673], ["Co", "4c", 0.1397, 0.25, 0.5656], ["P", "4c", 0.2597, 0.25, 0.878]], "relaxed_in": "r²SCAN", "starting_structure": "a measured one from the Crystallography Open Database", "slab": {"atoms": 48, "thickness_A": 11.5, "surface_cell": {"a": 3.45, "b": 12.87, "gamma": 90.0}}}, "ground_state": {"method": "r²SCAN", "program": "dft", "energy_above_hull_meV_per_atom": 50, "magnetic_order": "antiferromagnetic"}, "notes_on_the_results": {"notes": ["Another cut of this face gives 1.94 J/m².", "The remaining notes are on the crystal's structure and ground state.", "The crystal lies 50 meV per atom above another structure of this formula, one built by analogy with a form of Rh₂P, in space group Fm-3m.", "In its magnetic order, a distortion shifts atoms by up to 0.01 Å, which is averaged out in the structure that is given."]}, "run_times": {"this_property": ["The learned potential PET-OMat, first guess at the structure, which DFT may not use (24 atoms): 9 s on 4 vCPUs (AMD EPYC).", "The learned potential PET-OMat, screening and relaxations of candidate slabs, 3 runs (at most 96 atoms): from 1.8 min (1 face) to 4.1 min (9 faces) on 16 vCPUs, summing to 9.6 min.", "r²SCAN relaxation in a fixed cell, 4 runs (48 atoms, spin-polarised, cell with vacuum): from 89 s (33 k-points, 6 steps) to 4.1 min (55 k-points, 5 steps) on 16 vCPUs (AMD EPYC), summing to 11 min.", "r²SCAN single point, 7 runs (spin-polarised): from 1.9 min (48 atoms, 80 k-points, cell with vacuum) to 3.3 min (48 atoms, 112 k-points, cell with vacuum) on 16 vCPUs (AMD EPYC), summing to 17 min.", "Together these used 10 vCPU-hours.", "These runs were for 4 cuts of its faces together."]}}